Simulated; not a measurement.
{"formula": "YPdAg2", "space_group": "I4/mmm", "property": "Bader charges", "method": {"name": "r²SCAN, with Bader's analysis of the density", "program": "our DFT code", "known_error": "In our tests on over 100 crystals, our DFT code's and VASP's mean charges of an element differed by 0.01 e in the median, and by about 0.3 e at most, in perchlorates, where our DFT code's match a calculation with all the electrons."}, "notes": ["A Bader charge is not an oxidation state: in a salt it's usually smaller, and in an alloy it also counts how the atoms share the space.", "Our own script averages the atoms' charges, and gives any maximum of the density on a bond between two like atoms of a non-metal or metalloid to those atoms.", "Electrons between the atoms, as in an electride, count as an atom's unless the density has a maximum there."], "structure": {"cell": {"a": 4.053, "c": 9.184}, "sites": [["Y", "2a", 0, 0, 0], ["Pd", "2b", 0, 0, 0.5], ["Ag", "4d", 0, 0.5, 0.25]], "relaxed_in": "r²SCAN", "starting_structure": "a calculated one from the Alexandria database"}, "values": {"mean_charges_e": {"Y": 1.7, "Pd": -0.9, "Ag": -0.4}, "mean_basin_volumes_Å3": {"Y": 14.3, "Pd": 21.5, "Ag": 19.8}}, "ground_state": {"method": "r²SCAN", "program": "our DFT code", "energy_above_hull_meV_per_atom": 13, "magnetic_order": "none"}, "run_times": {"this_property": ["Our DFT code, r²SCAN single point with Bader charges (4 atoms, 3,200 k-points): 22 s on 4 vCPUs (AMD EPYC)."]}}